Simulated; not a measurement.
{"formula": "Cs2CoTiS4", "space_group": "Fddd", "property": "electric field gradients and quadrupole couplings", "method": {"name": "r²SCAN+rVV10", "program": "dft", "known_error": "In our tests on 74 crystals, none a known magnet or with a U, 83 quadrupole couplings lay typically 10% from the measured ones, but small ones can be far off, and in four salts with nearly degenerate d orbitals Fe's Mössbauer splittings were mostly 1.6 to 3 times too large."}, "notes": ["The gradients are for atoms at rest. Vzz is the tensor's principal value of largest size. A coupling is the size of eQVzz/h, for the isotope's tabulated quadrupole moment Q (Stone, IAEA, INDC(NDS)-0833, 2021).", "The gradients are those of the magnetic state, whose order, uneven filling of the orbitals or slight distortion can give a site a gradient or an asymmetry that the structure's symmetry forbids. Where it makes a site's atoms differ, the largest is given. An NQR line leaves out the hyperfine field of that order, which would split it.", "The remaining notes are on the crystal's structure and ground state.", "Without a U, the gap in r²SCAN+rVV10 of a compound with moments on an open d shell can be several times too narrow.", "r²SCAN+rVV10 can choose the wrong magnetic order, or give one to a crystal that really has none."], "caution": "Some of these results are doubtful; see the notes after them.", "structure": {"origin_choice": 2, "cell": {"a": 5.645, "b": 13.716, "c": 24.701}, "sites": [["Cs", "16g", 0.125, 0.125, 0.4492], ["Co", "8a", 0.125, 0.125, 0.125], ["Ti", "8b", 0.125, 0.125, 0.625], ["S", "32h", 0.1273, 0.2828, 0.3245]], "relaxed_in": "r²SCAN+rVV10", "starting_structure": "a calculated one from the Alexandria database"}, "values": {"sites": {"Cs": {"Vzz_1e21_V_per_m2": 3.63, "asymmetry": 0.83, "isotope": "133Cs", "quadrupole_coupling_size_MHz": 0.301, "highest_NQR_line_MHz": 0.06}, "Co": {"Vzz_1e21_V_per_m2": -6.44, "asymmetry": 0.17, "Vzz_axis": "along a", "isotope": "59Co", "quadrupole_coupling_size_MHz": 65.4, "highest_NQR_line_MHz": 14.0}, "Ti": {"Vzz_1e21_V_per_m2": -2.44, "asymmetry": 0.35, "isotope": "49Ti", "quadrupole_coupling_size_MHz": 14.6, "highest_NQR_line_MHz": 3.09}, "S": {"Vzz_1e21_V_per_m2": -4.06, "asymmetry": 0.94, "isotope": "33S", "quadrupole_coupling_size_MHz": 6.82, "highest_NQR_line_MHz": 3.88}}}, "ground_state": {"method": "r²SCAN+rVV10", "program": "dft", "energy_above_hull_meV_per_atom": 0, "magnetic_order": "antiferromagnetic"}, "notes_on_the_results": {"notes": ["By Löwdin's projections, Co's d orbitals hold 7.43 electrons, and dxy + dx²−y² − (dxz + dyz)/2 − dz² is −0.11, with z along the axis of Vzz. These counts move charge from anions to cations, so they compare only between sites with like neighbours, and to about 0.03 electron. A positive imbalance makes Vzz more positive, but uneven p orbitals, which aren't counted, often outweigh it.", "Where the asymmetry is near 1, Vzz's sign and axis say little."]}, "run_times": {"this_property": ["r²SCAN+rVV10 single point with electric field gradients (32 atoms, 60 k-points, spin-polarised): 1.7 min on 16 vCPUs (Intel Xeon).", "r²SCAN+rVV10 single point (32 atoms, 60 k-points, spin-polarised): 3.2 min on 16 vCPUs (Intel Xeon).", "Together these used 78 vCPU-minutes."]}}